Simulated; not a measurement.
{"formula": "Co(SO4)F", "space_group": "P-1", "property": "Bader charges", "method": {"name": "r²SCAN+U (U = 2.3 eV on Co), with Bader's analysis of the density", "program": "our DFT code", "known_error": "In our tests on over 100 crystals, our DFT code's and VASP's mean charges of an element differed by 0.01 e in the median, and by about 0.3 e at most, in perchlorates, where our DFT code's match a calculation with all the electrons."}, "notes": ["A Bader charge is not an oxidation state: in a salt it's usually smaller, and in an alloy it also counts how the atoms share the space.", "Our own script averages the atoms' charges, and gives any maximum of the density on a bond between two like atoms of a non-metal or metalloid to those atoms.", "The remaining notes are on the crystal's structure and ground state.", "In our tests on oxides, the gap in r²SCAN with a U missed measured ones by 0.5 eV on average, and was about as often too wide as too narrow.", "r²SCAN+U can choose the wrong magnetic order, or give one to a crystal that really has none."], "caution": "The crystal's structure or ground state is in some doubt; see the notes after the results.", "values": {"mean_charges_e": {"Co": 1.94, "S": 4.11, "O": -1.34, "F": -0.69}, "mean_basin_volumes_Å3": {"Co": 7.4, "S": 3.4, "O": 14.8, "F": 13.3}}, "structure": {"cell": {"a": 5.144, "b": 5.161, "c": 7.474, "alpha": 66.29, "beta": 67.67, "gamma": 81.61}, "sites": [["Co", "1a", 0, 0, 0], ["Co", "1g", 0, 0.5, 0.5], ["S", "2i", 0.3328, 0.0806, 0.2503], ["O", "2i", 0.2647, 0.2184, 0.4002], ["O", "2i", 0.1299, 0.1756, 0.1382], ["O", "2i", 0.3814, 0.8361, 0.9018], ["O", "2i", 0.3176, 0.7691, 0.3615], ["F", "2i", 0.0823, 0.3375, 0.749]], "relaxed_in": "r²SCAN+U (U = 2.3 eV on Co)", "starting_structure": "a calculated one from the Open Quantum Materials Database"}, "ground_state": {"method": "r²SCAN+U", "program": "our DFT code", "energy_above_hull_meV_per_atom": 32, "magnetic_order": "antiferromagnetic", "kind_of_order_is_decided_in_this_method": false}, "notes_on_the_results": {"notes": ["The remaining notes are on the crystal's structure and ground state.", "The crystal's relaxation moved far from the starting structure.", "The crystal's structure is within 0.1 Å of space group C2/c."]}, "run_times": {"this_property": ["Our DFT code, r²SCAN+U single point with Bader charges (28 atoms, 120 k-points, spin-polarised): 64 s on 16 vCPUs (AMD EPYC)."]}}